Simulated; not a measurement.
{"formula": "Mg4Rh2Ag", "space_group": "R-3m", "property": "relaxed structure and formation energy", "method": {"name": "r²SCAN", "program": "dft", "known_error": "On alloys and other crystals with few anions or none in our tests, it missed measured formation enthalpies by 0.05 eV per atom and volumes by 1.5% on average. Its competing phases and elements may have used any of our builds. Put on one zero, their energies agreed within 0.13 meV per atom in nine of ten, but about one magnetic run in fifty ended in another state."}, "notes": ["A learned potential took the relaxation's first steps, and DFT finished it. No distortion of lower symmetry was looked for, except any that an order of spins or orbitals brings, so the crystal may be unstable against one.", "The hull is built from a list of measured and predicted phases of these elements, in the same method. Most of those were relaxed by a learned potential and then loosely by DFT, which in a few left the potential's cell as it was.", "In our tests the cohesive energies of 22 transition metals missed by 0.4 eV per atom on average, and a compound carries its elements' errors in proportion.", "The states at the Fermi level are averaged over about 0.1 eV.", "A label such as Mg1 counts that element's sites, in the structure's order.", "The formation energy is relative to hcp Mg, fcc Rh and fcc Ag.", "Our list of phases has no other structure of this formula, so none was compared."], "values": {"formation_energy_eV_per_atom": -0.316, "energy_above_hull_meV_per_atom": 86, "cohesive_energy_eV_per_atom": 3.26, "band_gap_eV": 0.0, "states_at_fermi_level_per_eV_per_atom": 0.33, "unenhanced_sommerfeld_coefficient_mJ_per_K2_per_mol_of_atoms": 0.78, "density_g_per_cm3": 5.6, "volume_Å3_per_atom": 17.41, "magnetic_order": "none", "dimensions_of_bonding": 3, "is_polar": false, "nearest_neighbours_Å": {"Mg–Rh": 2.62, "Mg–Ag": 2.77}, "neighbours": {"Mg1": "4 Rh (1 at 2.67 and 3 at 2.88 Å), 1 Ag at 2.77 Å and 6 Mg (3 at 2.96 and 3 at 3.04 Å)", "Mg2": "4 Rh (3 at 2.62 and 1 at 2.71 Å), 3 Ag at 2.85 Å and 3 Mg at 3.04 Å", "Rh": "8 Mg at 2.62 to 2.88 Å and 3 Ag at 3.01 Å", "Ag": "8 Mg (2 at 2.77 and 6 at 2.85 Å) and 6 Rh at 3.01 Å"}, "lowest_mixture_of_other_formulas": [{"formula": "Mg2RhAg", "space_group": "P4/mmm", "share_of_atoms": 0.571, "formation_energy_eV_per_atom": -0.382, "structure_is_from": "OQMD"}, {"formula": "Mg2Rh", "space_group": "I4/mmm", "share_of_atoms": 0.429, "formation_energy_eV_per_atom": -0.429, "structure_is_from": "the Materials Project"}], "energy_above_that_mixture_meV_per_atom": 86}, "structure": {"cell": {"a": 4.492, "c": 20.917}, "sites": [["Mg", "6c", 0, 0, 0.1326], ["Mg", "6c", 0, 0, 0.3899], ["Rh", "6c", 0, 0, 0.2604], ["Ag", "3a", 0, 0, 0]], "relaxed_in": "r²SCAN", "before_relaxation": {"source": "a calculated one from the Alexandria database", "space_group": "R-3m", "cell": {"a": 4.509, "c": 21.332}, "sites": [["Mg", "6c", 0, 0, 0.1321], ["Mg", "6c", 0, 0, 0.3877], ["Rh", "6c", 0, 0, 0.2583], ["Ag", "3a", 0, 0, 0]]}}, "notes_on_the_results": {"notes": ["No lower state came from starting with parallel spins."]}, "run_times": {"relaxation_and_ground_state": ["The learned potential PET-MAD, first guess at the structure, which DFT may not use (7 atoms): 10 s on 4 vCPUs (AMD EPYC).", "r²SCAN single point, 5 runs (7 atoms): from 6 s (108 k-points, spin-polarised) to 11 s (864 k-points) on 4 vCPUs (AMD EPYC), summing to 42 s.", "r²SCAN relaxation (7 atoms, 338 k-points, 6 steps): 14 s on 4 vCPUs (AMD EPYC).", "r²SCAN relaxation (7 atoms, 864 k-points, 4 steps): 8 s on 16 vCPUs (AMD EPYC).", "r²SCAN single point with band energies (7 atoms, 392 k-points, bands at 213 k-points): 22 s on 4 vCPUs (AMD EPYC).", "Together these used 8.0 vCPU-minutes."]}}